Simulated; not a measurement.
{"formula": "HfNb(PO4)3", "space_group": "R3c", "property": "spin–orbit splittings at the band edges", "method": {"name": "r²SCAN with spin–orbit coupling", "program": "dft", "known_error": "In our tests on 11 semiconductors with no atom heavier than tellurium, r²SCAN's split-off energies were typically 5% under the measured ones (in Carrier and Wei, arXiv:cond-mat/0403409), while its gaps are usually too narrow, and its spin splittings have had only one test against measurement (Sakano et al., arXiv:1205.3005)."}, "notes": ["The bands, and so the gap, were made self-consistent with spin–orbit coupling, with no atom moved.", "Coordinates of k are in the reciprocal axes of the conventional cell.", "The remaining notes are on the crystal's structure and ground state.", "In a wide-gap oxide of Ti, V, Nb, Ta, Mo or W, the gap in r²SCAN is typically 0 to 15% below the measured edge of absorption, by our tests."], "values": {"r²SCAN_gap_without_the_coupling_eV": 3.59, "r²SCAN_gap_with_the_coupling_eV": 3.57, "valence_top_at": "Γ", "conduction_bottom_at": "zone-boundary point k = (0, 0.5, 1)", "valence_spin_splitting_meV": 0, "valence_spin_splitting_coefficient_α_eV_Å": "under 0.05", "conduction_spin_splitting_meV": 0, "conduction_spin_splitting_coefficient_α_eV_Å": "under 0.05"}, "structure": {"cell": {"a": 8.781, "c": 22.522}, "sites": [["Hf", "6a", 0, 0, -0.0016], ["Nb", "6a", 0, 0, 0.2155], ["P", "18b", 0.0564, 0.3813, 0.2745], ["O", "18b", 0.0231, 0.1967, 0.5534], ["O", "18b", 0.0439, 0.2003, 0.2647], ["O", "18b", 0.1453, 0.4602, 0.6179], ["O", "18b", 0.1739, 0.4665, 0.3295]], "relaxed_in": "r²SCAN", "starting_structure": "a calculated one from the Materials Project"}, "ground_state": {"method": "r²SCAN", "program": "dft", "energy_above_hull_meV_per_atom": 0, "magnetic_order": "none"}, "notes_on_the_results": {"notes": ["Without the coupling, neither edge is a threefold level that lies clear of the other bands, so no split-off energy is given.", "Spins at the valence edge: the band's two branches lie within 1 meV of each other. Near Γ they have no splitting that is linear in k, or one with a coefficient under 0.05 eV Å.", "Spins at the conduction edge: the band's two branches lie within 1 meV of each other. Near the zone-boundary point k = (0, 0.5, 1) they have no splitting that is linear in k, or one with a coefficient under 0.05 eV Å. The fit gives about 0.035, which is too small to be resolved here."]}, "run_times": {"this_property": ["r²SCAN+SOC single point with band energies (34 atoms, 25 k-points, with a search for the band edges over many further k-points): 1.9 min on 16 vCPUs (AMD EPYC)."]}}